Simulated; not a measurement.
{"formula": "MgPdPt2B", "space_group": "P4/mmm", "property": "electric field gradients and quadrupole couplings", "method": {"name": "r²SCAN", "program": "our DFT code", "known_error": "These runs use's own PAW data, which differ from the ground state's."}, "notes": ["The gradients are for atoms at rest. Vzz is the tensor's principal value of largest size. A coupling is the size of eQVzz/h, for the isotope's tabulated quadrupole moment Q (Stone, IAEA, INDC(NDS)-0833, 2021).", "Spin–orbit coupling is left out, which can move the gradients at and beside Pt. In our tests it moved some heavy elements' by next to nothing, and Bi's in Bi₂Se₃ by over half.", "We haven't compared a gradient at Pt with measurement, so the known error doesn't cover it."], "caution": "Some of these results are doubtful; see the notes after them.", "structure": {"cell": {"a": 4.132, "c": 4.257}, "sites": [["Mg", "1a", 0, 0, 0], ["Pd", "1c", 0.5, 0.5, 0], ["Pt", "2e", 0, 0.5, 0.5], ["B", "1d", 0.5, 0.5, 0.5]], "relaxed_in": "r²SCAN", "starting_structure": "a calculated one from the Alexandria database"}, "values": {"sites": {"Mg": {"Vzz_1e21_V_per_m2": -0.32, "asymmetry": 0.0, "isotope": "25Mg", "quadrupole_coupling_size_MHz": 1.52, "highest_NQR_line_MHz": 0.455}, "Pd": {"Vzz_1e21_V_per_m2": -2.4, "asymmetry": 0.0, "isotope": "105Pd", "quadrupole_coupling_size_MHz": 38.4, "highest_NQR_line_MHz": 11.5}, "Pt": {"Vzz_1e21_V_per_m2": -13.3, "asymmetry": 0.1, "Vzz_axis": "at right angles to c (towards a neighbouring B)"}, "B": {"Vzz_1e21_V_per_m2": 0.58, "asymmetry": 0.0, "isotope": "11B", "quadrupole_coupling_size_MHz": 0.565, "highest_NQR_line_MHz": 0.282}}}, "ground_state": {"method": "r²SCAN", "program": "our DFT code", "energy_above_hull_meV_per_atom": 99, "magnetic_order": "none"}, "notes_on_the_results": {"notes": ["Among the atoms of Pt, Vzz lies along 2 different directions.", "By Löwdin's projections in our DFT code, Pt's d orbitals hold 9.04 electrons, and dxy + dx²−y² − (dxz + dyz)/2 − dz² is +0.43, with z along the axis of Vzz. These counts move charge from anions to cations, so they compare only between sites with like neighbours, and to about 0.03 electron. A positive imbalance makes Vzz more positive, but uneven p orbitals, which aren't counted, often outweigh it.", "The gradient at Pd and Pt is what is left of large parts that cancel. In our repeats of gradients over 0.3 × 10²¹ V/m² that passed our other checks, our DFT code's and VASP's sizes differed by over a quarter at 3 of 36 sites of Pd.", "At Mg, Pd and B, a coarser mesh of k-points may change the gradient by up to a quarter, or by 0.04 × 10²¹ V/m² where it is small."]}, "run_times": {"this_property": ["Our DFT code, r²SCAN single point with electric field gradients (5 atoms, 5,096 k-points): 22 s on 4 vCPUs (Intel Xeon).", "Our DFT code, r²SCAN single point with electric field gradients on a coarser k-mesh as a check (5 atoms, 2,420 k-points): 42 s on 4 vCPUs (Intel Xeon).", "Our DFT code, r²SCAN single point (5 atoms, 1,152 k-points): 12 s on 4 vCPUs (AMD EPYC).", "Together these used 5.1 vCPU-minutes."]}}